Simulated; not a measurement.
{"material": "amorphous SiO₂/largely crystalline HfO₂ with an oxide layer of 75% Ag and 25% B", "family": "dipole layers between amorphous silica and largely crystalline hafnia", "design": {"dopant": "B", "codopant": "Ag", "share": 75}, "added_cations_1e14_per_cm2": {"Ag": 5.44, "B": 1.81}, "method": "Learned potentials made this structure. NEP89 quenched the two films, and PET-MAD relaxed them, and then, with every mass set to 25 u, melted the middle of the stack at 5000 K, held it at 3200 K for 4.5 ps, cooled it to 1400 K in 9 ps and then to 100 K, and relaxed it. r²SCAN at 500 eV (PAW, Γ point, dipole correction) then relaxed it for up to 12 steps, towards 0.12 eV/Å. Atoms tagged 0 stayed where the potentials put them, and those tagged 2 moved as one body. The undoped stacks' and crystalline oxides' values were calculated beforehand in the DFT code, with the same PAW files. A threshold shift is the vacuum step of a blank, which is the same stack with a layer of HfO₂, less this stack's.", "check_against_measurements": "This method missed its check: for six elements, differences between mean shifts were 0.32 V off, where 0.25 was allowed and predicting no change gives 0.44. That supports a large change's direction, and not its size. The other quantities are unchecked. No measured shift was compared for Ag. No measured shift was compared for B.", "limits": "There is no silicon channel, gate metal or fixed charge, and the layer was put at the interface by hand. The potentials have no explicit long-range electrostatics. PET-MAD's energies favour large dipoles more than r²SCAN's do, so it probably exaggerates differences between layers. The slab's free faces can set its gap. The melt's height is fixed by an assumed volume for each oxide, which the added thickness mostly repeats.", "note": "This is one small glass. Its step scatters from glass to glass by 0.6 to 1.2 V, depending on the layer, so only the mean of many is a prediction. A state's shares are as the DFT code divides it among the atoms, and another division would give other shares.", "zero_of_the_shifts": "The blank only adds HfO₂ to HfO₂, which should shift nothing, yet its vacuum step lies 0.26 ± 0.05 V from that of the stack with no layer, for an unknown cause. So the zero of these shifts is unsure by about that much, and those from the blank were mostly more negative than the measured ones.", "threshold_shift_of_all_cells_V": {"mean": -0.777, "standard_error": 0.094, "cells": 124, "mean_from_the_stack_with_no_layer": -0.51}, "r2SCAN": {"vacuum_step_hafnia_less_silica_eV": -1.306, "slab_gap_eV": 1.899, "highest_filled_state_shares": {"O": 0.43, "Si": 0.01, "Hf": 0.01, "Ag": 0.54, "B": 0.01}, "lowest_empty_state_shares": {"O": 0.35, "Si": 0.01, "Hf": 0.05, "Ag": 0.57, "B": 0.01}, "threshold_shift_V": 0.338, "largest_force_left_eV_per_angstrom": 0.112, "dopants": {"Ag": {"effective_coordination_number": 2.91, "oxygen_bond_angstrom": 2.263, "share_of_its_oxygens_on_Si": 0.27, "share_of_its_oxygens_on_Hf": 0.67}, "B": {"effective_coordination_number": 2.89, "oxygen_bond_angstrom": 1.367, "share_of_its_oxygens_on_Si": 0.0, "share_of_its_oxygens_on_Hf": 0.6}}, "Si_O_Si_bridges": 47, "oxygens_on_one_Si": 3, "O_O_bonds": 0}, "structure_from_the_learned_potentials": {"cell_angstrom": [10.5, 10.5, 29.0], "elements": "O O O Si O O Si O O Si Si Si O O Si Si O Si O Si O Si Si Si O O Si O Si O O O Si Si O O Si O O Si O O Si O O O O O O O O O O Si O Si Si O O Si O O O O O O O O Si O O O O Hf Hf O O O O O O O O Hf Hf O O Hf O O O Hf O O O O Hf Hf O O O O Hf O Hf O O O Hf O Hf Hf O O O O O Hf Hf Hf O O O Hf Hf O O Hf O Hf O O O Hf O Hf O O O O Hf O Hf O Ag O Ag O O Ag O B Ag B O Ag O Ag", "tags": "01101111001111000100001000001101110101111011110100001100111001111000101021211221222121121211111111222211122221221211122112212211122222112112221111111111111111", "positions_angstrom": [[9.99, 1.163, 5.585], [6.67, 1.393, 10.847], [4.86, 10.17, 10.548], [6.334, 0.602, 7.375], [10.098, 8.161, 9.541], [7.812, 5.274, 12.653], [8.241, 3.826, 12.092], [0.454, 9.21, 11.607], [8.33, 4.993, 8.078], [7.31, 4.896, 9.342], [0.045, 1.643, 9.43], [4.223, 8.764, 10.008], [8.348, 9.73, 10.848], [0.822, 2.577, 10.484], [10.016, 8.405, 7.966], [2.273, 7.023, 7.195], [2.165, 5.665, 6.297], [7.514, 6.608, 11.808], [5.89, 4.426, 8.661], [10.462, 2.546, 6.374], [2.137, 4.033, 8.366], [7.879, 7.685, 6.152], [3.896, 3.883, 11.928], [8.198, 4.75, 6.461], [9.816, 9.944, 7.465], [5.176, 10.099, 6.823], [4.969, 8.501, 7.045], [7.59, 0.715, 6.357], [5.973, 2.296, 13.703], [7.143, 6.27, 10.235], [8.616, 7.689, 7.589], [4.796, 3.357, 13.321], [0.812, 3.861, 11.446], [9.551, 8.655, 10.976], [2.608, 6.528, 8.72], [7.866, 3.854, 10.488], [9.007, 10.452, 6.14], [2.187, 3.733, 12.406], [3.65, 4.664, 10.442], [7.754, 0.519, 10.072], [2.564, 0.225, 11.672], [3.49, 7.952, 6.601], [4.668, 6.992, 12.653], [8.883, 7.482, 11.853], [9.01, 1.483, 9.852], [5.415, 0.889, 12.976], [8.546, 9.016, 5.388], [9.892, 3.789, 12.238], [6.987, 0.029, 8.74], [0.841, 7.789, 7.244], [8.214, 6.169, 5.618], [1.482, 3.083, 6.014], [4.182, 7.75, 11.287], [5.156, 1.07, 11.34], [6.249, 7.796, 6.307], [5.566, 3.624, 7.262], [2.415, 5.131, 9.537], [6.274, 7.274, 12.609], [0.848, 0.259, 9.527], [2.477, 4.132, 6.782], [10.492, 2.224, 7.957], [7.427, 2.768, 13.033], [4.254, 2.4, 11.12], [2.635, 9.018, 9.734], [4.044, 7.629, 14.09], [5.664, 2.043, 7.575], [4.088, 3.887, 6.634], [4.992, 8.235, 8.634], [1.627, 9.906, 10.652], [6.736, 4.058, 6.214], [1.08, 5.174, 10.52], [9.41, 3.754, 6.031], [3.551, 0.434, 21.598], [8.855, 0.466, 19.434], [2.138, 5.69, 22.083], [2.648, 2.834, 15.777], [7.538, 9.229, 19.91], [8.759, 2.192, 23.562], [8.761, 9.188, 23.564], [2.367, 5.664, 19.892], [1.023, 0.441, 21.798], [6.274, 3.942, 21.798], [0.702, 9.191, 23.61], [3.269, 7.619, 16.097], [10.055, 0.44, 23.19], [10.049, 9.226, 19.704], [1.858, 8.997, 16.238], [2.14, 9.19, 22.083], [4.627, 3.541, 17.017], [8.76, 5.692, 23.565], [10.486, 7.26, 18.218], [8.642, 3.807, 19.465], [10.022, 2.151, 19.738], [0.631, 2.141, 14.611], [4.964, 2.237, 19.269], [4.879, 7.86, 17.302], [3.896, 7.405, 19.518], [6.182, 2.09, 17.325], [8.803, 7.435, 21.605], [3.509, 9.188, 23.556], [8.803, 0.436, 21.607], [0.701, 2.191, 23.611], [1.083, 9.228, 18.356], [2.367, 9.252, 19.945], [1.3, 5.719, 18.114], [6.275, 0.443, 21.797], [3.55, 3.938, 21.6], [1.022, 3.94, 21.795], [4.803, 7.44, 23.185], [7.965, 5.711, 19.929], [7.391, 9.192, 22.09], [2.138, 2.192, 22.082], [4.918, 9.187, 19.643], [5.949, 2.191, 23.611], [2.545, 3.822, 17.965], [2.213, 5.927, 16.215], [7.472, 0.459, 17.86], [4.802, 0.44, 23.183], [10.055, 3.94, 23.189], [0.975, 2.149, 18.445], [2.442, 2.242, 19.986], [1.024, 7.44, 21.797], [6.276, 7.442, 21.8], [3.923, 3.927, 19.558], [4.803, 3.94, 23.184], [5.95, 5.69, 23.612], [7.456, 3.553, 17.818], [6.299, 9.256, 18.15], [4.902, 5.668, 19.369], [7.39, 2.192, 22.09], [3.508, 2.189, 23.553], [3.51, 5.692, 23.554], [0.703, 5.689, 23.609], [10.055, 7.44, 23.189], [10.366, 0.416, 17.904], [8.814, 7.555, 19.402], [3.552, 7.436, 21.598], [4.951, 0.306, 17.571], [7.598, 2.101, 20.04], [8.8, 3.939, 21.607], [7.39, 5.691, 22.092], [5.949, 9.193, 23.611], [3.799, 0.504, 19.433], [10.418, 4.494, 18.799], [1.723, 1.329, 13.127], [4.141, 5.484, 12.648], [3.316, 9.544, 13.344], [2.497, 7.508, 18.119], [7.623, 7.766, 17.815], [6.56, 5.696, 17.669], [6.153, 1.999, 15.296], [1.196, 2.711, 15.684], [2.345, 4.997, 14.276], [3.312, 3.432, 16.842], [0.454, 3.063, 16.736], [3.539, 0.46, 15.768], [2.317, 0.558, 18.082], [0.71, 0.047, 15.331]]}, "structure_after_r2SCAN": {"cell_angstrom": [10.5, 10.5, 29.0], "elements": "O O O Si O O Si O O Si Si Si O O Si Si O Si O Si O Si Si Si O O Si O Si O O O Si Si O O Si O O Si O O Si O O O O O O O O O O Si O Si Si O O Si O O O O O O O O Si O O O O Hf Hf O O O O O O O O Hf Hf O O Hf O O O Hf O O O O Hf Hf O O O O Hf O Hf O O O Hf O Hf Hf O O O O O Hf Hf Hf O O O Hf Hf O O Hf O Hf O O O Hf O Hf O O O O Hf O Hf O Ag O Ag O O Ag O B Ag B O Ag O Ag", "tags": "01101111001111000100001000001101110101111011110100001100111001111000101021211221222121121211111111222211122221221211122112212211122222112112221111111111111111", "positions_angstrom": [[9.99, 1.163, 5.585], [6.624, 1.458, 10.772], [4.843, 10.203, 10.479], [6.334, 0.602, 7.375], [10.066, 8.178, 9.544], [7.804, 5.277, 12.646], [8.282, 3.851, 12.064], [0.446, 9.203, 11.6], [8.33, 4.993, 8.078], [7.31, 4.896, 9.342], [0.03, 1.644, 9.426], [4.202, 8.791, 9.972], [8.33, 9.777, 10.876], [0.814, 2.585, 10.467], [10.016, 8.405, 7.966], [2.273, 7.023, 7.195], [2.165, 5.665, 6.297], [7.49, 6.611, 11.801], [5.89, 4.426, 8.661], [10.462, 2.546, 6.374], [2.137, 4.033, 8.366], [7.879, 7.685, 6.152], [3.9, 3.928, 11.861], [8.198, 4.75, 6.461], [9.816, 9.944, 7.465], [5.176, 10.099, 6.823], [4.969, 8.501, 7.045], [7.59, 0.715, 6.357], [6.036, 2.346, 13.58], [7.129, 6.267, 10.232], [8.616, 7.689, 7.589], [4.972, 3.478, 13.102], [0.829, 3.887, 11.399], [9.522, 8.681, 10.979], [2.608, 6.528, 8.72], [7.891, 3.867, 10.472], [9.007, 10.452, 6.14], [2.208, 3.756, 12.337], [3.708, 4.714, 10.39], [7.733, 0.55, 10.068], [2.586, 0.192, 11.602], [3.49, 7.952, 6.601], [4.619, 7.028, 12.609], [8.845, 7.508, 11.854], [8.996, 1.506, 9.852], [5.406, 0.944, 12.893], [8.546, 9.016, 5.388], [9.923, 3.885, 12.193], [6.987, 0.029, 8.74], [0.841, 7.789, 7.244], [8.214, 6.169, 5.618], [1.482, 3.083, 6.014], [4.169, 7.793, 11.248], [5.11, 1.116, 11.255], [6.249, 7.796, 6.307], [5.566, 3.624, 7.262], [2.439, 5.137, 9.516], [6.235, 7.256, 12.593], [0.814, 0.254, 9.528], [2.477, 4.132, 6.782], [10.492, 2.224, 7.957], [7.537, 2.726, 12.969], [4.15, 2.4, 11.06], [2.613, 9.019, 9.677], [3.998, 7.727, 13.998], [5.664, 2.043, 7.575], [4.088, 3.887, 6.634], [4.992, 8.235, 8.634], [1.61, 9.883, 10.622], [6.736, 4.058, 6.214], [1.106, 5.199, 10.487], [9.41, 3.754, 6.031], [3.374, 0.69, 21.296], [8.694, 0.707, 19.14], [1.961, 5.946, 21.78], [2.523, 3.111, 15.467], [7.354, 9.472, 19.621], [8.582, 2.448, 23.26], [8.584, 9.444, 23.261], [2.192, 5.885, 19.603], [0.846, 0.697, 21.495], [6.097, 4.198, 21.496], [0.524, 9.447, 23.307], [3.049, 7.861, 15.887], [9.878, 0.696, 22.888], [9.858, 9.463, 19.407], [1.57, 9.16, 15.992], [1.962, 9.446, 21.781], [4.487, 3.767, 16.747], [8.583, 5.948, 23.263], [10.286, 7.466, 17.962], [8.477, 4.062, 19.17], [9.835, 2.398, 19.457], [0.544, 2.334, 14.3], [4.774, 2.49, 19.019], [4.658, 8.112, 17.102], [3.745, 7.653, 19.224], [6.059, 2.337, 17.184], [8.625, 7.691, 21.303], [3.332, 9.444, 23.254], [8.626, 0.692, 21.304], [0.524, 2.447, 23.308], [0.886, 9.467, 18.073], [2.183, 9.533, 19.643], [1.112, 5.948, 17.834], [6.098, 0.699, 21.495], [3.373, 4.194, 21.297], [0.845, 4.196, 21.492], [4.626, 7.696, 22.882], [7.788, 5.96, 19.63], [7.214, 9.448, 21.788], [1.96, 2.448, 21.78], [4.743, 9.442, 19.396], [5.772, 2.447, 23.309], [2.392, 4.082, 17.657], [2.006, 6.171, 15.947], [7.308, 0.687, 17.595], [4.625, 0.696, 22.881], [9.878, 4.196, 22.886], [0.784, 2.422, 18.15], [2.249, 2.499, 19.682], [0.847, 7.696, 21.494], [6.099, 7.698, 21.497], [3.746, 4.196, 19.267], [4.626, 4.196, 22.881], [5.772, 5.946, 23.309], [7.32, 3.848, 17.516], [6.111, 9.51, 17.888], [4.74, 5.916, 19.078], [7.212, 2.448, 21.787], [3.331, 2.445, 23.251], [3.332, 5.948, 23.252], [0.525, 5.945, 23.307], [9.878, 7.696, 22.886], [10.185, 0.674, 17.631], [8.614, 7.794, 19.098], [3.375, 7.692, 21.296], [4.764, 0.552, 17.327], [7.396, 2.363, 19.706], [8.623, 4.195, 21.304], [7.213, 5.947, 21.789], [5.772, 9.449, 23.308], [3.597, 0.75, 19.137], [10.274, 4.666, 18.493], [1.755, 1.396, 12.968], [4.024, 5.55, 12.627], [3.448, 9.715, 13.337], [2.295, 7.741, 17.877], [7.433, 8.026, 17.512], [6.421, 5.957, 17.186], [6.117, 2.129, 15.174], [1.077, 2.94, 15.368], [2.042, 5.266, 14.006], [3.172, 3.685, 16.552], [0.313, 3.298, 16.403], [3.345, 0.787, 15.544], [2.133, 0.818, 17.762], [0.522, 0.254, 15.072]]}, "run_times": ["melt and quench of 2 cells with the learned potential PET-MAD, 64 runs (158 atoms): 3,214 to 6,331 s each on 4 vCPUs (AMD EPYC, Intel Xeon).", "r²SCAN relaxation, 126 runs (158 atoms): 135 to 856 s each on 16 vCPUs (AMD EPYC, Intel Xeon).", "HSE06 single point, 4 runs (158 atoms): 378 to 540 s each on 16 vCPUs (AMD EPYC)."]}